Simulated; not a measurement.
{"formula": "Li4SeO5", "space_group": "C2/c", "property": "point defect", "of": {"defect": "Zn on Li's site", "site": ["Li", "8f", 0.1984, 0.3354, 0.1464]}, "method": {"name": "DD-RSH-CAM supercell at one k-point, with the atoms held where r²SCAN left them after a search in PBEsol, and corrected for its size", "program": "VASP 6.6.1, with our DFT code for the band gap and the permittivities, and pydefect 0.10.1 for the correction", "known_error": "Seventeen donors' levels were 0.19 eV from measured ones on average, but the six deeper than 0.1 eV were 0.4 off and the worst 1.7."}, "notes": ["Charges from +1 to −1 were calculated, in a supercell of 80 atoms whose images lie 9.7 Å apart. There, at one mean-value k-point, away from Γ, VASP relaxed twelve defect structures with PBEsol, and then, with r²SCAN, the best at each charge that the defect held. A relaxation stops, often at its first step in the second functional, once it is predicted to gain under 4 meV more in the first or 8 meV in the second, and that gain is counted. One that runs out of steps may have up to 50 meV left. The size correction (after Kumagai and Oba) uses a static permittivity of 5.8 to 12.8 by axis. Of two sites it is on the one that is lowest at a charge of +1, by 0.07 eV in PBEsol. Its other charges were started only there, and on another site its levels may differ.", "Only the nearest neighbours are listed, so longer bonds may be left out.", "In our tests on nine oxides of Zn, Cd or main-group metals, DD-RSH-CAM's gap was always wider than the measured one, by 0.7 eV on average. So this gap may be too wide, and levels may lie nearer one edge or both than is given.", "The remaining notes are on the crystal's structure and ground state.", "The gap in r²SCAN is typically 20 to 30% too narrow, by our tests."], "caution": "Some of these results are doubtful; see the notes after them.", "structure": {"cell": {"a": 8.692, "b": 5.725, "c": 7.797, "beta": 98.22}, "sites": [["Li", "8f", 0.1063, 0.1717, 0.4432], ["Li", "8f", 0.1984, 0.3354, 0.1464], ["Se", "4e", 0, 0.6714, 0.25], ["O", "4e", 0, 0.3711, 0.25], ["O", "8f", 0.0889, 0.1785, 0.9265], ["O", "8f", 0.178, 0.3288, 0.6596]], "relaxed_in": "r²SCAN", "starting_structure": "a calculated one from the Materials Project"}, "values": {"host_band_gap_eV": 7.5, "stable_charges": [1, -1], "transition_levels": [{"charges": "+1/-1", "above_valence_band_eV": 5.38, "below_conduction_band_eV": 2.11}]}, "ground_state": {"method": "r²SCAN", "program": "our DFT code", "energy_above_hull_meV_per_atom": 0, "magnetic_order": "none"}, "notes_on_the_results": {"notes": ["VASP then ran DD-RSH-CAM on three of the defect's structures and on the perfect cell, with the atoms held. Those are the states that were stable in r²SCAN or might become so, and the hybrid hasn't tested any other charge. The valence-band top is the perfect cell's highest level, moved by r²SCAN's step from its k-point to the true top, and the gap of 7.5 eV is DD-RSH-CAM's by our DFT code. DD-RSH-CAM's share of exact exchange falls from 100% at short range to 35% at long range, which is the inverse of the crystal's electronic permittivity, and is half way between at 0.3 Å.", "As the Fermi level rises through the gap, the defect's charge goes from +1 to −1. (+1/−1) lies 5.38 eV above the valence-band top and 2.11 eV below the conduction-band bottom. It takes more than one electron at once (negative U), and there the charge 0 lies 0.31 eV higher.", "Counting from the valence-band top, the study from r²SCAN's energies, in HSE06's gap of 4.8 eV, has (+1/−1) at 3.35 eV. That puts (+1/−1) 1.46 eV below HSE06's conduction-band bottom.", "At a charge of +1, it has 5 O at 1.96 to 2.06 Å, where Li had 5 O at 1.93 to 2.05 Å. At a charge of −1, it has 5 O at 1.89 to 2.26 Å, where Li had 5 O at 1.93 to 2.05 Å, and lies 0.3 Å off the site, and one O atom has moved 0.9 Å off its site.", "At a charge of 0, DD-RSH-CAM leaves a force of 1.9 eV/Å, net of any in the perfect cell, on an atom of a localised state that misses being stable by 0.31 eV, so that state might gain up to some tenths of an eV by relaxing.", "The remaining notes are on the crystal's structure and ground state.", "Learned potentials relaxed some other structures of this formula and put them higher, and DFT didn't calculate them, so one may still be lower."]}, "run_times": {"this_property": ["Our DFT code, r²SCAN DFPT permittivity and Born charges with their ground state (20 atoms, 48 k-points, further k-points of its own for the field's response): 12 s on 16 vCPUs (AMD EPYC).", "Our DFT code, RPA@r²SCAN dielectric matrix at one q-point with its ground state (20 atoms, 3 k-points, 801 empty bands, 150 eV screening cutoff): 12 s on 16 vCPUs (Intel Xeon).", "Our DFT code, DD-RSH-CAM single point (20 atoms, 30 k-points): 72 s on 16 vCPUs (Intel Xeon).", "Our DFT code, DD-RSH-CAM's screened stand-in single point with band energies (20 atoms, 30 k-points, bands at 2 k-points): 71 s on 16 vCPUs (Intel Xeon).", "Our DFT code, r²SCAN single point (20 atoms, 48 k-points): 14 s on 4 vCPUs (Intel Xeon Platinum 8175M).", "Our DFT code, HSE06 single point with band energies (20 atoms, 30 k-points, bands at 2 k-points): 23 s on 16 vCPUs (AMD EPYC).", "Our DFT code, r²SCAN single point with band energies (20 atoms, 108 k-points, bands at 4 k-points): 7 s on 4 vCPUs (AMD EPYC).", "Our DFT code, r²SCAN DFPT Γ-point phonons, permittivity and Born charges with their ground state (20 atoms, 48 k-points, further k-points of its own for the field's response): 25 s on 16 vCPUs (AMD EPYC).", "pydefect, finite-size charge corrections, 13 runs: 2 to 3 s each on 4 vCPUs, summing to 34 s.", "Its runs, timed or not, include those on the perfect crystal, and the semilocal search for the defect's structures."]}}